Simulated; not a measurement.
{"material": "amorphous Sn₀.₈Ga₀.₂O₁.₉ on GaN", "family": "amorphous insulators on GaN and silicon carbide", "design": {"channel": "GaN", "host": "Sn", "guest": "Ga", "share": 0.2, "nitrogen": 0}, "what": "one periodic stack of amorphous Sn₀.₈Ga₀.₂O₁.₉ and GaN(0001), with two interfaces", "formula": "Ga128Sn32H18N120O85", "method": "Quenched from the melt with the learned potential PET-MAD, and partly relaxed in r²SCAN with the channel's inner planes held. The barriers use this stack's line-up, HSE06 edges for the channel, and dielectric-dependent PBE0 edges for the vibrating glass. The channel is two mirrored halves, whose backs are capped with hydrogen and face each other across a gap.", "check_against_measurements": {"summary": "Barriers for holes were compared with 18 photoemission values from three groups, mostly of simple oxides on GaN. A change of insulator within one group's values was 0.63 eV off, against 1.03 eV for predicting no change, but among the metal oxides alone it was hardly better than predicting no change. Barriers for electrons failed the same check (1.6 eV off, no better than no change), and oxynitrides, the interface's own dipole and the other properties are unchecked.", "properties": {"barrier for holes": {"bar": "missed, with an error in a change of 0.63 eV, where 0.5 was allowed and predicting no change gives 1.03", "least_change_taken_as_resolved": "0.65 eV"}}, "failed": {"barrier for electrons": "an error in a change of 1.63 eV, against a bar of 0.50 and 1.60 for predicting no change"}}, "caveats": ["The hybrid's gaps of these glasses can miss those of real films by about 2 eV either way. Silica's is 9.9 eV against a measured 8.9 (Afanas'ev and Stesmans, 2000), and MgO's barriers on GaN are 2.3 eV for holes and 0.1 for electrons, against a measured 1.2 and 2.8 (Supardan and colleagues, 2019)."], "caution": "Some of these results are doubtful; see the notes after them.", "quench_ps": 14.1, "barriers_ev": {"electrons": -0.874, "holes": 0.782}, "r2scan_gap_at_one_k_point_ev": 1.67, "largest_force_left_ev_angstrom": 0.046, "structure_from_learned_potential": {"lattice_angstrom": [[9.567, 5.524, 0.0], [-9.567, 5.524, 0.0], [0.0, 0.0, 45.731]], "sites_fractional": [["Ga", 0.9987, 0.4978, 0.6152], ["Ga", 0.1689, 0.833, 0.6143], ["Ga", 0.9968, 0.9937, 0.615], ["Ga", 0.1672, 0.3327, 0.6139], ["Ga", 0.3336, 0.6679, 0.6141], ["Ga", 0.3341, 0.1682, 0.6144], ["Ga", 0.5026, 0.5005, 0.6123], ["Ga", 0.6666, 0.8339, 0.6115], ["Ga", 0.5002, 0.9977, 0.6135], ["Ga", 0.6668, 0.3288, 0.6118], ["Ga", 0.8359, 0.6635, 0.6131], ["Ga", 0.8364, 0.165, 0.6133], ["N", 0.1653, 0.6648, 0.6004], ["N", 0.3335, 0.0005, 0.6001], ["N", 0.1627, 0.1628, 0.6005], ["N", 0.3338, 0.5005, 0.5997], ["N", 0.4985, 0.832, 0.5985], ["N", 0.5014, 0.3333, 0.599], ["N", 0.6703, 0.6667, 0.5994], ["N", 0.8356, 0.9985, 0.599], ["N", 0.6676, 0.1617, 0.5991], ["N", 0.834, 0.497, 0.599], ["N", 0.0024, 0.8316, 0.5998], ["N", 0.002, 0.3342, 0.5997], ["Ga", 0.1663, 0.6662, 0.5575], ["Ga", 0.3333, 0.0001, 0.5573], ["Ga", 0.1658, 0.1659, 0.5575], ["Ga", 0.333, 0.5003, 0.557], ["Ga", 0.4994, 0.8332, 0.5565], ["Ga", 0.5, 0.3331, 0.5566], ["Ga", 0.6674, 0.6666, 0.5567], ["Ga", 0.8343, 0.0001, 0.5567], ["Ga", 0.6668, 0.1654, 0.5567], ["Ga", 0.834, 0.4997, 0.5567], ["Ga", 0.0007, 0.8335, 0.5571], ["Ga", 0.0004, 0.3338, 0.5572], ["N", 0.0, 0.5, 0.5427], ["N", 0.1667, 0.8333, 0.5427], ["N", 0.0, 0.0, 0.5427], ["N", 0.1667, 0.3333, 0.5427], ["N", 0.3333, 0.6667, 0.5427], ["N", 0.3333, 0.1667, 0.5427], ["N", 0.5, 0.5, 0.5427], ["N", 0.6667, 0.8333, 0.5427], ["N", 0.5, 0.0, 0.5427], ["N", 0.6667, 0.3333, 0.5427], ["N", 0.8333, 0.6667, 0.5427], ["N", 0.8333, 0.1667, 0.5427], ["Ga", 0.0, 0.5, 0.4999], ["Ga", 0.1667, 0.8333, 0.4999], ["Ga", 0.0, 0.0, 0.4999], ["Ga", 0.1667, 0.3333, 0.4999], ["Ga", 0.3333, 0.6667, 0.4999], ["Ga", 0.3333, 0.1667, 0.4999], ["Ga", 0.5, 0.5, 0.4999], ["Ga", 0.6667, 0.8333, 0.4999], ["Ga", 0.5, 0.0, 0.4999], ["Ga", 0.6667, 0.3333, 0.4999], ["Ga", 0.8333, 0.6667, 0.4999], ["Ga", 0.8333, 0.1667, 0.4999], ["N", 0.1667, 0.6667, 0.486], ["N", 0.3333, 1.0, 0.486], ["N", 0.1667, 0.1667, 0.486], ["N", 0.3333, 0.5, 0.486], ["N", 0.5, 0.8333, 0.486], ["N", 0.5, 0.3333, 0.486], ["N", 0.6667, 0.6667, 0.486], ["N", 0.8333, 1.0, 0.486], ["N", 0.6667, 0.1667, 0.486], ["N", 0.8333, 0.5, 0.486], ["N", 0.0, 0.8333, 0.486], ["N", 1.0, 0.3333, 0.486], ["Ga", 0.1667, 0.6667, 0.4432], ["Ga", 0.3333, 1.0, 0.4432], ["Ga", 0.1667, 0.1667, 0.4432], ["Ga", 0.3333, 0.5, 0.4432], ["Ga", 0.5, 0.8333, 0.4432], ["Ga", 0.5, 0.3333, 0.4432], ["Ga", 0.6667, 0.6667, 0.4432], ["Ga", 0.8333, 1.0, 0.4432], ["Ga", 0.6667, 0.1667, 0.4432], ["Ga", 0.8333, 0.5, 0.4432], ["Ga", 0.0, 0.8333, 0.4432], ["Ga", 1.0, 0.3333, 0.4432], ["N", 0.0, 0.5, 0.4292], ["N", 0.1667, 0.8333, 0.4292], ["N", 0.0, 0.0, 0.4292], ["N", 0.1667, 0.3333, 0.4292], ["N", 0.3333, 0.6667, 0.4292], ["N", 0.3333, 0.1667, 0.4292], ["N", 0.5, 0.5, 0.4292], ["N", 0.6667, 0.8333, 0.4292], ["N", 0.5, 0.0, 0.4292], ["N", 0.6667, 0.3333, 0.4292], ["N", 0.8333, 0.6667, 0.4292], ["N", 0.8333, 0.1667, 0.4292], ["Ga", 0.0, 0.5, 0.3864], ["Ga", 0.1667, 0.8333, 0.3864], ["Ga", 0.0, 0.0, 0.3864], ["Ga", 0.1667, 0.3333, 0.3864], ["Ga", 0.3333, 0.6667, 0.3864], ["Ga", 0.3333, 0.1667, 0.3864], ["Ga", 0.5, 0.5, 0.3864], ["Ga", 0.6667, 0.8333, 0.3864], ["Ga", 0.5, 0.0, 0.3864], ["Ga", 0.6667, 0.3333, 0.3864], ["Ga", 0.8333, 0.6667, 0.3864], ["Ga", 0.8333, 0.1667, 0.3864], ["N", 0.1667, 0.6667, 0.3724], ["N", 0.3333, 1.0, 0.3724], ["N", 0.1667, 0.1667, 0.3724], ["N", 0.3333, 0.5, 0.3724], ["N", 0.5, 0.8333, 0.3724], ["N", 0.5, 0.3333, 0.3724], ["N", 0.6667, 0.6667, 0.3724], ["N", 0.8333, 1.0, 0.3724], ["N", 0.6667, 0.1667, 0.3724], ["N", 0.8333, 0.5, 0.3724], ["N", 0.0, 0.8333, 0.3724], ["N", 1.0, 0.3333, 0.3724], ["H", 0.3333, 1.0, 0.3501], ["H", 0.1667, 0.1667, 0.3501], ["H", 0.3333, 0.5, 0.3501], ["H", 0.5, 0.8333, 0.3501], ["H", 0.6667, 0.6667, 0.3501], ["H", 0.6667, 0.1667, 0.3501], ["H", 0.8333, 0.5, 0.3501], ["H", 0.0, 0.8333, 0.3501], ["H", 1.0, 0.3333, 0.3501], ["Ga", 0.9961, 0.498, 0.0003], ["Ga", 0.1669, 0.8349, 0.0009], ["Ga", 0.9953, 0.9989, 0.0007], ["Ga", 0.1627, 0.3352, 0.0002], ["Ga", 0.3333, 0.6664, 0.0003], ["Ga", 0.3339, 0.1649, 0.0004], ["Ga", 0.4943, 0.4963, 0.0005], ["Ga", 0.6654, 0.8335, 0.9997], ["Ga", 0.4966, 0.9973, 0.9993], ["Ga", 0.6651, 0.3354, 0.0005], ["Ga", 0.833, 0.6657, 0.0008], ["Ga", 0.8315, 0.1657, 0.9994], ["N", 0.1652, 0.666, 0.0133], ["N", 0.3332, 0.9993, 0.0148], ["N", 0.1655, 0.1671, 0.0126], ["N", 0.3298, 0.4993, 0.0148], ["N", 0.4991, 0.8332, 0.0143], ["N", 0.4975, 0.3321, 0.0149], ["N", 0.664, 0.6649, 0.0131], ["N", 0.8303, 0.9998, 0.0146], ["N", 0.6637, 0.1657, 0.0127], ["N", 0.8316, 0.5001, 0.0151], ["N", 0.9989, 0.8338, 0.0146], ["N", 0.9956, 0.3314, 0.0146], ["Ga", 0.1665, 0.6664, 0.0564], ["Ga", 0.3338, 0.0001, 0.057], ["Ga", 0.1669, 0.167, 0.0562], ["Ga", 0.3329, 0.4999, 0.0569], ["Ga", 0.5001, 0.8336, 0.0566], ["Ga", 0.4999, 0.3332, 0.057], ["Ga", 0.6663, 0.6665, 0.0563], ["Ga", 0.8328, 0.0002, 0.0568], ["Ga", 0.6664, 0.1664, 0.056], ["Ga", 0.8332, 0.4999, 0.0571], ["Ga", 0.0, 0.8334, 0.0569], ["Ga", 0.9993, 0.3329, 0.0568], ["N", 0.0, 0.5, 0.0708], ["N", 0.1667, 0.8333, 0.0708], ["N", 0.0, 0.0, 0.0708], ["N", 0.1667, 0.3333, 0.0708], ["N", 0.3333, 0.6667, 0.0708], ["N", 0.3333, 0.1667, 0.0708], ["N", 0.5, 0.5, 0.0708], ["N", 0.6667, 0.8333, 0.0708], ["N", 0.5, 0.0, 0.0708], ["N", 0.6667, 0.3333, 0.0708], ["N", 0.8333, 0.6667, 0.0708], ["N", 0.8333, 0.1667, 0.0708], ["Ga", 0.0, 0.5, 0.1136], ["Ga", 0.1667, 0.8333, 0.1136], ["Ga", 0.0, 0.0, 0.1136], ["Ga", 0.1667, 0.3333, 0.1136], ["Ga", 0.3333, 0.6667, 0.1136], ["Ga", 0.3333, 0.1667, 0.1136], ["Ga", 0.5, 0.5, 0.1136], ["Ga", 0.6667, 0.8333, 0.1136], ["Ga", 0.5, 0.0, 0.1136], ["Ga", 0.6667, 0.3333, 0.1136], ["Ga", 0.8333, 0.6667, 0.1136], ["Ga", 0.8333, 0.1667, 0.1136], ["N", 0.1667, 0.6667, 0.1276], ["N", 0.3333, 1.0, 0.1276], ["N", 0.1667, 0.1667, 0.1276], ["N", 0.3333, 0.5, 0.1276], ["N", 0.5, 0.8333, 0.1276], ["N", 0.5, 0.3333, 0.1276], ["N", 0.6667, 0.6667, 0.1276], ["N", 0.8333, 1.0, 0.1276], ["N", 0.6667, 0.1667, 0.1276], ["N", 0.8333, 0.5, 0.1276], ["N", 0.0, 0.8333, 0.1276], ["N", 1.0, 0.3333, 0.1276], ["Ga", 0.1667, 0.6667, 0.1704], ["Ga", 0.3333, 1.0, 0.1704], ["Ga", 0.1667, 0.1667, 0.1704], ["Ga", 0.3333, 0.5, 0.1704], ["Ga", 0.5, 0.8333, 0.1704], ["Ga", 0.5, 0.3333, 0.1704], ["Ga", 0.6667, 0.6667, 0.1704], ["Ga", 0.8333, 1.0, 0.1704], ["Ga", 0.6667, 0.1667, 0.1704], ["Ga", 0.8333, 0.5, 0.1704], ["Ga", 0.0, 0.8333, 0.1704], ["Ga", 1.0, 0.3333, 0.1704], ["N", 0.0, 0.5, 0.1844], ["N", 0.1667, 0.8333, 0.1844], ["N", 0.0, 0.0, 0.1844], ["N", 0.1667, 0.3333, 0.1844], ["N", 0.3333, 0.6667, 0.1844], ["N", 0.3333, 0.1667, 0.1844], ["N", 0.5, 0.5, 0.1844], ["N", 0.6667, 0.8333, 0.1844], ["N", 0.5, 0.0, 0.1844], ["N", 0.6667, 0.3333, 0.1844], ["N", 0.8333, 0.6667, 0.1844], ["N", 0.8333, 0.1667, 0.1844], ["Ga", 0.0, 0.5, 0.2272], ["Ga", 0.1667, 0.8333, 0.2272], ["Ga", 0.0, 0.0, 0.2272], ["Ga", 0.1667, 0.3333, 0.2272], ["Ga", 0.3333, 0.6667, 0.2272], ["Ga", 0.3333, 0.1667, 0.2272], ["Ga", 0.5, 0.5, 0.2272], ["Ga", 0.6667, 0.8333, 0.2272], ["Ga", 0.5, 0.0, 0.2272], ["Ga", 0.6667, 0.3333, 0.2272], ["Ga", 0.8333, 0.6667, 0.2272], ["Ga", 0.8333, 0.1667, 0.2272], ["N", 0.1667, 0.6667, 0.2412], ["N", 0.3333, 1.0, 0.2412], ["N", 0.1667, 0.1667, 0.2412], ["N", 0.3333, 0.5, 0.2412], ["N", 0.5, 0.8333, 0.2412], ["N", 0.5, 0.3333, 0.2412], ["N", 0.6667, 0.6667, 0.2412], ["N", 0.8333, 1.0, 0.2412], ["N", 0.6667, 0.1667, 0.2412], ["N", 0.8333, 0.5, 0.2412], ["N", 0.0, 0.8333, 0.2412], ["N", 1.0, 0.3333, 0.2412], ["H", 0.3333, 1.0, 0.2635], ["H", 0.1667, 0.1667, 0.2635], ["H", 0.3333, 0.5, 0.2635], ["H", 0.5, 0.8333, 0.2635], ["H", 0.6667, 0.6667, 0.2635], ["H", 0.6667, 0.1667, 0.2635], ["H", 0.8333, 0.5, 0.2635], ["H", 0.0, 0.8333, 0.2635], ["H", 1.0, 0.3333, 0.2635], ["O", 0.7672, 0.779, 0.7769], ["Sn", 0.2787, 0.5875, 0.7279], ["O", 0.8555, 0.838, 0.83], ["O", 0.8629, 0.8445, 0.9096], ["O", 0.4792, 0.6483, 0.9127], ["Sn", 0.4929, 0.3274, 0.9356], ["O", 0.4471, 0.4552, 0.8651], ["Sn", 0.4984, 0.8268, 0.9332], ["O", 0.2634, 0.6895, 0.764], ["O", 0.0875, 0.7166, 0.7933], ["Sn", 0.8091, 0.4694, 0.6796], ["O", 0.6587, 0.9643, 0.9094], ["O", 0.9692, 0.4815, 0.9607], ["O", 0.8368, 0.354, 0.8156], ["Sn", 0.9715, 0.3327, 0.8452], ["Sn", 0.1639, 0.7954, 0.7496], ["Sn", 0.1637, 0.1771, 0.8919], ["O", 0.967, 0.976, 0.9607], ["O", 0.5946, 0.1591, 0.7634], ["Sn", 0.4359, 0.3174, 0.8368], ["O", 0.8455, 0.1641, 0.9591], ["O", 0.9818, 0.5176, 0.8591], ["O", 0.1552, 0.9357, 0.7091], ["Sn", 0.0099, 0.8439, 0.9376], ["O", 0.4753, 0.003, 0.8623], ["O", 0.5, 0.5114, 0.6529], ["Ga", 0.8005, 0.4777, 0.8396], ["Sn", 0.7714, 0.712, 0.7349], ["Sn", 0.9813, 0.3368, 0.9333], ["O", 0.9599, 0.9421, 0.655], ["Sn", 0.3373, 0.8504, 0.6822], ["O", 0.1493, 0.3658, 0.9606], ["O", 0.1051, 0.432, 0.7148], ["O", 0.9568, 0.182, 0.8131], ["Ga", 0.2504, 0.1187, 0.7858], ["O", 0.3517, 0.6962, 0.6542], ["O", 0.6076, 0.5287, 0.7429], ["O", 0.6825, 0.3148, 0.6513], ["O", 0.4935, 0.9993, 0.6539], ["O", 0.3062, 0.9978, 0.7621], ["O", 0.1763, 0.3461, 0.6548], ["O", 0.6583, 0.8391, 0.6513], ["O", 0.8763, 0.6348, 0.7072], ["O", 0.8562, 0.156, 0.653], ["O", 0.6152, 0.7572, 0.8571], ["O", 0.3446, 0.8717, 0.814], ["Sn", 0.8268, 0.9985, 0.9324], ["Sn", 0.8287, 0.5095, 0.934], ["Ga", 0.4642, 0.03, 0.7906], ["O", 0.7922, 0.5937, 0.8113], ["O", 0.1825, 0.7189, 0.7109], ["O", 0.1313, 0.83, 0.8621], ["Sn", 0.6516, 0.6898, 0.8148], ["O", 0.3381, 0.1904, 0.6534], ["Ga", 0.2166, 0.6628, 0.8071], ["O", 0.5015, 0.7364, 0.8063], ["O", 0.1709, 0.0069, 0.9145], ["O", 0.8354, 0.3602, 0.9118], ["O", 0.4331, 0.7633, 0.7075], ["O", 0.9336, 0.2682, 0.7605], ["O", 0.6662, 0.851, 0.9597], ["O", 0.6647, 0.3692, 0.9611], ["Sn", 0.9385, 0.8199, 0.8688], ["Sn", 0.7742, 0.1962, 0.7871], ["O", 0.1554, 0.5014, 0.9107], ["O", 0.794, 0.1942, 0.8662], ["Sn", 0.3428, 0.3425, 0.676], ["O", 0.3243, 0.8241, 0.9115], ["O", 0.1716, 0.8323, 0.6556], ["O", 0.5135, 0.4804, 0.8064], ["O", 0.1749, 0.8643, 0.9609], ["Ga", 0.4603, 0.451, 0.7668], ["O", 0.397, 0.1294, 0.8148], ["Sn", 0.1518, 0.6665, 0.8846], ["O", 0.1291, 0.466, 0.8111], ["Sn", 0.6017, 0.6076, 0.8855], ["O", 0.6213, 0.0313, 0.8084], ["O", 0.2993, 0.1512, 0.8632], ["O", 0.6892, 0.0213, 0.7009], ["Sn", 0.8144, 0.971, 0.6812], ["O", 0.6823, 0.7503, 0.7002], ["O", 0.1081, 0.9829, 0.8105], ["Ga", 0.0684, 0.1186, 0.8311], ["O", 0.3178, 0.3251, 0.9164], ["O", 0.9998, 0.6821, 0.9115], ["O", 0.4094, 0.2647, 0.766], ["O", 0.9812, 0.7938, 0.7538], ["O", 0.9869, 0.4787, 0.6557], ["Sn", 0.1015, 0.0803, 0.7212], ["O", 0.3653, 0.159, 0.9607], ["Sn", 0.0025, 0.8096, 0.6804], ["Sn", 0.9487, 0.7857, 0.7972], ["O", 0.3826, 0.5075, 0.7014], ["O", 0.8303, 0.3143, 0.6978], ["O", 0.7825, 0.6218, 0.8687], ["O", 0.0023, 0.1521, 0.6969], ["O", 0.6226, 0.3302, 0.8531], ["O", 0.8596, 0.6471, 0.653], ["O", 0.4449, 0.0317, 0.7067], ["O", 0.4526, 0.4604, 0.9614], ["Sn", 0.6349, 0.1509, 0.6834], ["O", 0.6469, 0.499, 0.916], ["O", 0.3569, 0.667, 0.9602], ["O", 0.2869, 0.6874, 0.8519], ["O", 0.4743, 0.9695, 0.959], ["O", 0.3044, 0.2242, 0.7124], ["O", 0.9981, 0.1724, 0.9152], ["Sn", 0.3408, 0.9995, 0.932], ["O", 0.599, 0.3075, 0.7024], ["O", 0.9132, 0.9038, 0.7121], ["O", 0.1121, 0.1376, 0.7624], ["O", 0.8608, 0.6734, 0.9605], ["O", 0.0173, 0.0239, 0.8666], ["O", 0.1165, 0.2823, 0.8604], ["Ga", 0.3014, 0.9874, 0.8459], ["Sn", 0.0056, 0.3257, 0.68], ["Sn", 0.3147, 0.4941, 0.9352], ["O", 0.2385, 0.2572, 0.8108], ["Sn", 0.4927, 0.8473, 0.8399], ["O", 0.2962, 0.4582, 0.7603], ["Sn", 0.5094, 0.6801, 0.6771], ["Sn", 0.1136, 0.3184, 0.7814], ["O", 0.5011, 0.1726, 0.9103], ["Sn", 0.4614, 0.1864, 0.7326], ["Ga", 0.6278, 0.1825, 0.8755]]}, "structure_after_r2scan": {"lattice_angstrom": [[9.567, 5.524, 0.0], [-9.567, 5.524, 0.0], [0.0, 0.0, 45.731]], "sites_fractional": [["Ga", 0.9995, 0.4984, 0.6152], ["Ga", 0.17, 0.8334, 0.6142], ["Ga", 0.9978, 0.994, 0.6147], ["Ga", 0.1679, 0.3336, 0.6137], ["Ga", 0.3348, 0.6687, 0.6141], ["Ga", 0.335, 0.1693, 0.6142], ["Ga", 0.5037, 0.5014, 0.6122], ["Ga", 0.6677, 0.8349, 0.6115], ["Ga", 0.5013, 0.9986, 0.6134], ["Ga", 0.668, 0.3294, 0.6117], ["Ga", 0.8365, 0.6637, 0.613], ["Ga", 0.8372, 0.1656, 0.6133], ["N", 0.1664, 0.6651, 0.6005], ["N", 0.3345, 0.0013, 0.6002], ["N", 0.1634, 0.1637, 0.6004], ["N", 0.3348, 0.5013, 0.5997], ["N", 0.4997, 0.8329, 0.5985], ["N", 0.5028, 0.3343, 0.599], ["N", 0.6714, 0.6677, 0.5994], ["N", 0.8366, 0.9993, 0.599], ["N", 0.6687, 0.1623, 0.5991], ["N", 0.8351, 0.4976, 0.599], ["N", 0.0033, 0.8318, 0.5998], ["N", 0.0025, 0.3347, 0.5998], ["Ga", 0.1664, 0.6662, 0.5574], ["Ga", 0.3334, 0.0003, 0.5573], ["Ga", 0.1658, 0.166, 0.5574], ["Ga", 0.3331, 0.5004, 0.557], ["Ga", 0.4995, 0.8333, 0.5565], ["Ga", 0.5002, 0.3333, 0.5566], ["Ga", 0.6676, 0.6667, 0.5567], ["Ga", 0.8344, 0.0004, 0.5567], ["Ga", 0.6669, 0.1655, 0.5567], ["Ga", 0.8341, 0.4998, 0.5567], ["Ga", 0.0008, 0.8335, 0.5571], ["Ga", 0.0005, 0.334, 0.5572], ["N", 0.0, 0.5, 0.5427], ["N", 0.1667, 0.8333, 0.5427], ["N", 0.0, 0.0, 0.5427], ["N", 0.1667, 0.3333, 0.5427], ["N", 0.3333, 0.6667, 0.5427], ["N", 0.3333, 0.1667, 0.5427], ["N", 0.5, 0.5, 0.5427], ["N", 0.6667, 0.8333, 0.5427], ["N", 0.5, 0.0, 0.5427], ["N", 0.6667, 0.3333, 0.5427], ["N", 0.8333, 0.6667, 0.5427], ["N", 0.8333, 0.1667, 0.5427], ["Ga", 0.0, 0.5, 0.4999], ["Ga", 0.1667, 0.8333, 0.4999], ["Ga", 0.0, 0.0, 0.4999], ["Ga", 0.1667, 0.3333, 0.4999], ["Ga", 0.3333, 0.6667, 0.4999], ["Ga", 0.3333, 0.1667, 0.4999], ["Ga", 0.5, 0.5, 0.4999], ["Ga", 0.6667, 0.8333, 0.4999], ["Ga", 0.5, 0.0, 0.4999], ["Ga", 0.6667, 0.3333, 0.4999], ["Ga", 0.8333, 0.6667, 0.4999], ["Ga", 0.8333, 0.1667, 0.4999], ["N", 0.1667, 0.6667, 0.486], ["N", 0.3333, 1.0, 0.486], ["N", 0.1667, 0.1667, 0.486], ["N", 0.3333, 0.5, 0.486], ["N", 0.5, 0.8333, 0.486], ["N", 0.5, 0.3333, 0.486], ["N", 0.6667, 0.6667, 0.486], ["N", 0.8333, 1.0, 0.486], ["N", 0.6667, 0.1667, 0.486], ["N", 0.8333, 0.5, 0.486], ["N", 0.0, 0.8333, 0.486], ["N", 1.0, 0.3333, 0.486], ["Ga", 0.1667, 0.6667, 0.4432], ["Ga", 0.3333, 1.0, 0.4432], ["Ga", 0.1667, 0.1667, 0.4432], ["Ga", 0.3333, 0.5, 0.4432], ["Ga", 0.5, 0.8333, 0.4432], ["Ga", 0.5, 0.3333, 0.4432], ["Ga", 0.6667, 0.6667, 0.4432], ["Ga", 0.8333, 1.0, 0.4432], ["Ga", 0.6667, 0.1667, 0.4432], ["Ga", 0.8333, 0.5, 0.4432], ["Ga", 0.0, 0.8333, 0.4432], ["Ga", 1.0, 0.3333, 0.4432], ["N", 0.0, 0.5, 0.4292], ["N", 0.1667, 0.8333, 0.4292], ["N", 0.0, 0.0, 0.4292], ["N", 0.1667, 0.3333, 0.4292], ["N", 0.3333, 0.6667, 0.4292], ["N", 0.3333, 0.1667, 0.4292], ["N", 0.5, 0.5, 0.4292], ["N", 0.6667, 0.8333, 0.4292], ["N", 0.5, 0.0, 0.4292], ["N", 0.6667, 0.3333, 0.4292], ["N", 0.8333, 0.6667, 0.4292], ["N", 0.8333, 0.1667, 0.4292], ["Ga", 0.0, 0.5, 0.3864], ["Ga", 0.1667, 0.8333, 0.3864], ["Ga", 0.0, 0.0, 0.3864], ["Ga", 0.1667, 0.3333, 0.3864], ["Ga", 0.3333, 0.6667, 0.3864], ["Ga", 0.3333, 0.1667, 0.3864], ["Ga", 0.5, 0.5, 0.3864], ["Ga", 0.6667, 0.8333, 0.3864], ["Ga", 0.5, 0.0, 0.3864], ["Ga", 0.6667, 0.3333, 0.3864], ["Ga", 0.8333, 0.6667, 0.3864], ["Ga", 0.8333, 0.1667, 0.3864], ["N", 0.1667, 0.6667, 0.3724], ["N", 0.3333, 1.0, 0.3724], ["N", 0.1667, 0.1667, 0.3724], ["N", 0.3333, 0.5, 0.3724], ["N", 0.5, 0.8333, 0.3724], ["N", 0.5, 0.3333, 0.3724], ["N", 0.6667, 0.6667, 0.3724], ["N", 0.8333, 1.0, 0.3724], ["N", 0.6667, 0.1667, 0.3724], ["N", 0.8333, 0.5, 0.3724], ["N", 0.0, 0.8333, 0.3724], ["N", 1.0, 0.3333, 0.3724], ["H", 0.3333, 1.0, 0.3501], ["H", 0.1667, 0.1667, 0.3501], ["H", 0.3333, 0.5, 0.3501], ["H", 0.5, 0.8333, 0.3501], ["H", 0.6667, 0.6667, 0.3501], ["H", 0.6667, 0.1667, 0.3501], ["H", 0.8333, 0.5, 0.3501], ["H", 0.0, 0.8333, 0.3501], ["H", 1.0, 0.3333, 0.3501], ["Ga", 0.9968, 0.4995, 0.0003], ["Ga", 0.1677, 0.8365, 0.0007], ["Ga", 0.9959, 0.0003, 0.0006], ["Ga", 0.1635, 0.3368, 0.0], ["Ga", 0.3342, 0.668, 0.0003], ["Ga", 0.3348, 0.1665, 0.0004], ["Ga", 0.4949, 0.4977, 0.0004], ["Ga", 0.6661, 0.8351, 0.9998], ["Ga", 0.4974, 0.9988, 0.9993], ["Ga", 0.6658, 0.337, 0.0004], ["Ga", 0.8338, 0.6672, 0.0008], ["Ga", 0.8323, 0.1671, 0.9994], ["N", 0.166, 0.6676, 0.0131], ["N", 0.3341, 0.0008, 0.0147], ["N", 0.1663, 0.1686, 0.0125], ["N", 0.3306, 0.5007, 0.0146], ["N", 0.4998, 0.8347, 0.0142], ["N", 0.4983, 0.3337, 0.0148], ["N", 0.6648, 0.6663, 0.0129], ["N", 0.8312, 0.0013, 0.0145], ["N", 0.6646, 0.1673, 0.0126], ["N", 0.8324, 0.5015, 0.0149], ["N", 0.9999, 0.8353, 0.0144], ["N", 0.9966, 0.3331, 0.0145], ["Ga", 0.1666, 0.6666, 0.0564], ["Ga", 0.3339, 0.0002, 0.0569], ["Ga", 0.1669, 0.1672, 0.0562], ["Ga", 0.3329, 0.5001, 0.0569], ["Ga", 0.5001, 0.8337, 0.0566], ["Ga", 0.4999, 0.3335, 0.057], ["Ga", 0.6663, 0.6666, 0.0563], ["Ga", 0.8329, 0.0003, 0.0568], ["Ga", 0.6664, 0.1666, 0.0561], ["Ga", 0.8333, 0.5001, 0.0571], ["Ga", 0.0001, 0.8336, 0.0569], ["Ga", 0.9994, 0.3331, 0.0568], ["N", 0.0, 0.5, 0.0708], ["N", 0.1667, 0.8333, 0.0708], ["N", 0.0, 0.0, 0.0708], ["N", 0.1667, 0.3333, 0.0708], ["N", 0.3333, 0.6667, 0.0708], ["N", 0.3333, 0.1667, 0.0708], ["N", 0.5, 0.5, 0.0708], ["N", 0.6667, 0.8333, 0.0708], ["N", 0.5, 0.0, 0.0708], ["N", 0.6667, 0.3333, 0.0708], ["N", 0.8333, 0.6667, 0.0708], ["N", 0.8333, 0.1667, 0.0708], ["Ga", 0.0, 0.5, 0.1136], ["Ga", 0.1667, 0.8333, 0.1136], ["Ga", 0.0, 0.0, 0.1136], ["Ga", 0.1667, 0.3333, 0.1136], ["Ga", 0.3333, 0.6667, 0.1136], ["Ga", 0.3333, 0.1667, 0.1136], ["Ga", 0.5, 0.5, 0.1136], ["Ga", 0.6667, 0.8333, 0.1136], ["Ga", 0.5, 0.0, 0.1136], ["Ga", 0.6667, 0.3333, 0.1136], ["Ga", 0.8333, 0.6667, 0.1136], ["Ga", 0.8333, 0.1667, 0.1136], ["N", 0.1667, 0.6667, 0.1276], ["N", 0.3333, 1.0, 0.1276], ["N", 0.1667, 0.1667, 0.1276], ["N", 0.3333, 0.5, 0.1276], ["N", 0.5, 0.8333, 0.1276], ["N", 0.5, 0.3333, 0.1276], ["N", 0.6667, 0.6667, 0.1276], ["N", 0.8333, 1.0, 0.1276], ["N", 0.6667, 0.1667, 0.1276], ["N", 0.8333, 0.5, 0.1276], ["N", 0.0, 0.8333, 0.1276], ["N", 1.0, 0.3333, 0.1276], ["Ga", 0.1667, 0.6667, 0.1704], ["Ga", 0.3333, 1.0, 0.1704], ["Ga", 0.1667, 0.1667, 0.1704], ["Ga", 0.3333, 0.5, 0.1704], ["Ga", 0.5, 0.8333, 0.1704], ["Ga", 0.5, 0.3333, 0.1704], ["Ga", 0.6667, 0.6667, 0.1704], ["Ga", 0.8333, 1.0, 0.1704], ["Ga", 0.6667, 0.1667, 0.1704], ["Ga", 0.8333, 0.5, 0.1704], ["Ga", 0.0, 0.8333, 0.1704], ["Ga", 1.0, 0.3333, 0.1704], ["N", 0.0, 0.5, 0.1844], ["N", 0.1667, 0.8333, 0.1844], ["N", 0.0, 0.0, 0.1844], ["N", 0.1667, 0.3333, 0.1844], ["N", 0.3333, 0.6667, 0.1844], ["N", 0.3333, 0.1667, 0.1844], ["N", 0.5, 0.5, 0.1844], ["N", 0.6667, 0.8333, 0.1844], ["N", 0.5, 0.0, 0.1844], ["N", 0.6667, 0.3333, 0.1844], ["N", 0.8333, 0.6667, 0.1844], ["N", 0.8333, 0.1667, 0.1844], ["Ga", 0.0, 0.5, 0.2272], ["Ga", 0.1667, 0.8333, 0.2272], ["Ga", 0.0, 0.0, 0.2272], ["Ga", 0.1667, 0.3333, 0.2272], ["Ga", 0.3333, 0.6667, 0.2272], ["Ga", 0.3333, 0.1667, 0.2272], ["Ga", 0.5, 0.5, 0.2272], ["Ga", 0.6667, 0.8333, 0.2272], ["Ga", 0.5, 0.0, 0.2272], ["Ga", 0.6667, 0.3333, 0.2272], ["Ga", 0.8333, 0.6667, 0.2272], ["Ga", 0.8333, 0.1667, 0.2272], ["N", 0.1667, 0.6667, 0.2412], ["N", 0.3333, 1.0, 0.2412], ["N", 0.1667, 0.1667, 0.2412], ["N", 0.3333, 0.5, 0.2412], ["N", 0.5, 0.8333, 0.2412], ["N", 0.5, 0.3333, 0.2412], ["N", 0.6667, 0.6667, 0.2412], ["N", 0.8333, 1.0, 0.2412], ["N", 0.6667, 0.1667, 0.2412], ["N", 0.8333, 0.5, 0.2412], ["N", 0.0, 0.8333, 0.2412], ["N", 1.0, 0.3333, 0.2412], ["H", 0.3333, 1.0, 0.2635], ["H", 0.1667, 0.1667, 0.2635], ["H", 0.3333, 0.5, 0.2635], ["H", 0.5, 0.8333, 0.2635], ["H", 0.6667, 0.6667, 0.2635], ["H", 0.6667, 0.1667, 0.2635], ["H", 0.8333, 0.5, 0.2635], ["H", 0.0, 0.8333, 0.2635], ["H", 1.0, 0.3333, 0.2635], ["O", 0.7704, 0.7823, 0.7765], ["Sn", 0.2827, 0.5917, 0.7281], ["O", 0.8581, 0.8415, 0.8299], ["O", 0.8624, 0.8461, 0.9094], ["O", 0.4796, 0.6511, 0.9124], ["Sn", 0.4934, 0.3302, 0.9355], ["O", 0.4503, 0.4602, 0.8651], ["Sn", 0.4987, 0.8288, 0.9332], ["O", 0.2671, 0.6923, 0.7646], ["O", 0.091, 0.7209, 0.7941], ["Sn", 0.8106, 0.4706, 0.6798], ["O", 0.659, 0.9658, 0.9092], ["O", 0.9686, 0.482, 0.9606], ["O", 0.8389, 0.3579, 0.8155], ["Sn", 0.9736, 0.3354, 0.845], ["Sn", 0.1687, 0.7981, 0.7506], ["Sn", 0.1636, 0.1791, 0.8918], ["O", 0.9661, 0.9764, 0.9605], ["O", 0.599, 0.1669, 0.7633], ["Sn", 0.4379, 0.3226, 0.8367], ["O", 0.8461, 0.1656, 0.959], ["O", 0.9847, 0.5211, 0.859], ["O", 0.1581, 0.9412, 0.7077], ["Sn", 0.0098, 0.8451, 0.9375], ["O", 0.478, 0.0088, 0.8623], ["O", 0.5013, 0.5145, 0.6528], ["Ga", 0.8025, 0.4816, 0.8396], ["Sn", 0.7762, 0.716, 0.7347], ["Sn", 0.9814, 0.3383, 0.9332], ["O", 0.9608, 0.943, 0.6549], ["Sn", 0.3406, 0.8552, 0.6823], ["O", 0.15, 0.3675, 0.9604], ["O", 0.1087, 0.4361, 0.7151], ["O", 0.9601, 0.1849, 0.8128], ["Ga", 0.2538, 0.124, 0.7854], ["O", 0.3548, 0.7001, 0.6543], ["O", 0.613, 0.5323, 0.7431], ["O", 0.6859, 0.3163, 0.6512], ["O", 0.4967, 0.0021, 0.654], ["O", 0.3091, 0.002, 0.762], ["O", 0.1778, 0.35, 0.6547], ["O", 0.6612, 0.843, 0.6514], ["O", 0.8806, 0.6372, 0.7074], ["O", 0.8564, 0.1585, 0.6533], ["O", 0.6169, 0.7616, 0.857], ["O", 0.3484, 0.8792, 0.814], ["Sn", 0.8266, 1.0, 0.9324], ["Sn", 0.829, 0.5111, 0.9339], ["Ga", 0.4679, 0.0377, 0.7905], ["O", 0.7963, 0.5969, 0.811], ["O", 0.1867, 0.7245, 0.7115], ["O", 0.1337, 0.8341, 0.862], ["Sn", 0.6553, 0.6959, 0.8146], ["O", 0.3387, 0.1947, 0.6532], ["Ga", 0.2176, 0.6657, 0.8077], ["O", 0.5085, 0.7464, 0.8058], ["O", 0.1706, 0.0093, 0.9144], ["O", 0.8345, 0.3606, 0.9118], ["O", 0.4364, 0.7676, 0.7076], ["O", 0.9367, 0.2744, 0.7604], ["O", 0.6661, 0.8531, 0.9597], ["O", 0.6646, 0.3711, 0.961], ["Sn", 0.9408, 0.8234, 0.8687], ["Sn", 0.777, 0.2013, 0.7868], ["O", 0.1558, 0.504, 0.9105], ["O", 0.7956, 0.1976, 0.8659], ["Sn", 0.3441, 0.3468, 0.6758], ["O", 0.3247, 0.8267, 0.9112], ["O", 0.1734, 0.832, 0.6556], ["O", 0.5175, 0.4864, 0.8065], ["O", 0.175, 0.8667, 0.9607], ["Ga", 0.4649, 0.4562, 0.7669], ["O", 0.4004, 0.136, 0.8146], ["Sn", 0.154, 0.6698, 0.8845], ["O", 0.1315, 0.4694, 0.811], ["Sn", 0.6048, 0.6129, 0.8855], ["O", 0.6249, 0.038, 0.8083], ["O", 0.2988, 0.1553, 0.8626], ["O", 0.6917, 0.0225, 0.7012], ["Sn", 0.818, 0.9746, 0.6811], ["O", 0.6846, 0.7491, 0.6999], ["O", 0.11, 0.9877, 0.8099], ["Ga", 0.0726, 0.1234, 0.831], ["O", 0.3183, 0.3278, 0.916], ["O", 0.0002, 0.6841, 0.9113], ["O", 0.4137, 0.2701, 0.7657], ["O", 0.9859, 0.7956, 0.7537], ["O", 0.9881, 0.4807, 0.6559], ["Sn", 0.1055, 0.0837, 0.7207], ["O", 0.3659, 0.1616, 0.9605], ["Sn", 0.0041, 0.8108, 0.68], ["Sn", 0.9515, 0.7891, 0.7971], ["O", 0.3847, 0.5115, 0.7015], ["O", 0.8335, 0.3167, 0.6983], ["O", 0.7848, 0.6255, 0.8686], ["O", 0.0074, 0.1564, 0.6964], ["O", 0.6244, 0.3345, 0.8531], ["O", 0.8599, 0.6471, 0.653], ["O", 0.4501, 0.0384, 0.7066], ["O", 0.4529, 0.4627, 0.9612], ["Sn", 0.6402, 0.1536, 0.6832], ["O", 0.6481, 0.5017, 0.9157], ["O", 0.3573, 0.6685, 0.96], ["O", 0.2893, 0.6926, 0.8515], ["O", 0.474, 0.9713, 0.9588], ["O", 0.309, 0.2285, 0.712], ["O", 0.9976, 0.1737, 0.915], ["Sn", 0.3409, 0.0023, 0.9319], ["O", 0.6052, 0.3152, 0.7022], ["O", 0.9141, 0.9085, 0.7127], ["O", 0.1168, 0.1437, 0.7617], ["O", 0.8618, 0.675, 0.9604], ["O", 0.0178, 0.0268, 0.8663], ["O", 0.1188, 0.2859, 0.8603], ["Ga", 0.3041, 0.9924, 0.8456], ["Sn", 0.009, 0.33, 0.6802], ["Sn", 0.3153, 0.4964, 0.9349], ["O", 0.242, 0.2624, 0.8104], ["Sn", 0.4966, 0.8543, 0.8396], ["O", 0.3006, 0.4629, 0.7604], ["Sn", 0.5121, 0.684, 0.6771], ["Sn", 0.117, 0.3231, 0.7812], ["O", 0.5008, 0.1756, 0.9101], ["Sn", 0.4674, 0.1942, 0.7321], ["Ga", 0.6306, 0.1878, 0.8755]]}, "definitions": "The barrier for holes is the channel's valence edge less the insulator's, and that for electrons is the insulator's conduction edge less the channel's. By our own rule, the glass's valence edge passes over one filled level for every 20 anions, which in oxides usually puts it 0.2 to 0.7 eV under the highest, and with nitrogen can put it further. Its conduction edge passes over up to as many empty levels that are spread over fewer than ten atoms.", "notes_on_the_results": {"known_limit": "Against 12 measured cases on GaN and SiC, ten of this method's conduction edges were within about 0.8 eV, as often high as low. MgO's was about 3 eV too low, and that of an oxide of Al and Ti 1.5 eV too high. So a change in the barrier for electrons between insulators was no better than predicting none. "}, "run_times": ["r²SCAN and HSE06 on the channel's crystal (4 atoms): 11 s on 16 vCPUs (Intel Xeon).", "melt, quench and vibrations of the glass with PET-MAD, 6 runs (116 atoms): 1,945 to 2,359 s each on 4 vCPUs (AMD EPYC, Intel Xeon).", "r²SCAN relaxation of the glass in the DFT code, 6 runs (116 atoms): 123 to 520 s each on 16 vCPUs (AMD EPYC, Intel Xeon).", "levels of the glass in the DFT code, once with HSE06 and twice with dielectric-dependent PBE0, 6 runs (116 atoms): 634 to 884 s each on 16 vCPUs (Intel Xeon).", "melt and quench of the insulator on the channel with PET-MAD, 10 runs (293 atoms): 682 to 1,850 s each on 16 vCPUs (AMD EPYC, Intel Xeon).", "r²SCAN relaxation of the stack in the DFT code, 10 runs (383 atoms): 362 to 618 s each on 16 vCPUs (AMD EPYC, Intel Xeon)."]}